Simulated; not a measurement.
{"formula": "Cu2GaAlSe4", "space_group": "I-42m", "property": "point defect", "of": {"defect": "Ga on Cu's site"}, "method": {"name": "r²SCAN supercell at one k-point, searched from several starting structures in PBEsol, corrected for its size, and set against HSE06's band edges", "program": "VASP 6.6.1, with our DFT code for the band edges and the permittivity, and pydefect 0.10.1 for the correction"}, "notes": ["Charges from +2 to 0 were calculated, in a supercell of 48 atoms whose images lie 10.4 Å apart. There, at one mean-value k-point, away from Γ, VASP relaxed twelve defect structures with PBEsol, and then, with r²SCAN, the best at each charge that the defect held. A relaxation stops, often at its first step in the second functional, once it is predicted to gain under 4 meV more in the first or 8 meV in the second, and that gain is counted. One that runs out of steps may have up to 50 meV left. The size correction (after Kumagai and Oba) uses a static permittivity of 9.9 to 10.7 by axis.", "Only the nearest neighbours are listed, so longer bonds may be left out.", "The remaining notes are on the crystal's structure and ground state.", "r²SCAN puts Cu's and Ag's filled d levels too high, so such a compound's gap is typically 0.6 to 1.1 eV too narrow, and can close."], "caution": "Some of these results are doubtful; see the notes after them.", "values": {"host_band_gap_eV": 1.37, "stable_charges": [2, 0], "further_charges_may_be_stable": true, "transition_levels": [{"charges": "+2/0", "above_valence_band_eV": 1.04, "below_conduction_band_eV": 0.33}], "formation_energy_with_fermi_level_at_valence_band_top_eV": {"+2": -0.19, "0": 1.89}, "formation_energy_with_fermi_level_in_mid_gap_eV": 1.18, "growth_for_these_energies": {"favours_the_defect": "most", "chemical_potentials_from_elements_at_0_K_eV": {"Ga": -0.47, "Cu": 0.0}, "in_equilibrium_with": ["the phases into which the crystal would decompose, in its place", "solid CuGaSe₂ from the Materials Project", "solid GaSe from the Materials Project"]}, "opposite_growth": {"chemical_potentials_from_elements_at_0_K_eV": {"Ga": -1.34, "Cu": 0.0}, "in_equilibrium_with": ["the phases into which the crystal would decompose, in its place", "solid CuGaSe₂ from the Materials Project", "solid Cu₂GaSe₃ from OQMD"], "adds_to_formation_energy_eV": 0.87}}, "structure": {"cell": {"a": 5.542, "c": 11.294}, "sites": [["Cu", "4d", 0, 0.5, 0.25], ["Ga", "2a", 0, 0, 0], ["Al", "2b", 0, 0, 0.5], ["Se", "8i", 0.2481, 0.2481, 0.3728]], "relaxed_in": "r²SCAN", "starting_structure": "a calculated one from the Alexandria database"}, "ground_state": {"method": "r²SCAN", "program": "our DFT code", "energy_above_hull_meV_per_atom": 13, "magnetic_order": "none"}, "notes_on_the_results": {"notes": ["Aligned by the mean electrostatic potential, HSE06's valence-band top lies 0.63 eV below r²SCAN's, and its conduction-band bottom 0.12 eV above r²SCAN's, whose gap is 0.62 eV with the supercell's settings. Unless it is said below, a deep level stays put while those edges move, so its depth changes by that edge's shift.", "The level (+2/0) takes more than one electron at once, but there the charge +1 lies 0.00 eV higher with its electron self-trapped (and its self-interaction taken out), so near that a negative U isn't shown.", "At a charge of +2, it has 4 Se at 2.42 Å, where Cu had 4 Se at 2.40 Å. At a charge of 0, it has 3 Se at 2.58 to 2.62 Å, 1 Cu at 2.66 Å, 1 Al at 2.80 Å and 1 Ga at 2.92 Å, where Cu had 4 Se at 2.40 Å (of which 1 Se is now 3.85 Å away), and lies 1.6 Å off the site.", "These energies put the crystal 13 meV per atom above its competing phases of other formulas, which is within the functional's error, so it is taken as level with them, which narrows the chemical potentials' range or fixes them.", "The following capture's numbers are only for information, and aren't settled, since one of its two states is never stable. At a charge of +1 the defect can capture a hole from the valence-band top, which frees 1.05 eV. The atoms then move, by 3.6 amu^½ Å in mass-weighted distance, and give 0.45 eV to phonons, so the emission peaks at 0.60 eV. Of that relaxation, 0.05 eV is the correction for the cell's size, mostly for the ions' polarisation beyond it. The motion and its forces are only those within the cell. By the forces that set off that motion, the phonons' mean energy is 23 meV, and so the Huang–Rhys factor is 20. That makes the band 0.24 eV wide at half its height in the cold, and 0.37 eV at 300 K. The two states' parabolas cross 0.20 eV up, which is the classical barrier to capture without light. Any error in HSE06's gap passes into these energies. This capture is at the level (+2/+1), 1.05 eV above the valence-band top and 0.32 eV below the conduction-band bottom. That isn't among the levels above, since the state at a charge of +1 misses being stable by 0.00 eV where it comes nearest. In that state the electron traps itself. 33% of its orbital is on one Ga, with 43% in all on four Se nearby. The Ga's 4 bonds to Se, of 2.42 Å, lengthen by 0.15 Å.", "No run was made at a negative charge, since the search stops where PBEsol shows no level of the defect's own for more electrons, so such a state isn't ruled out.", "With the Fermi level at the valence-band top, the formation energy is 0.86 eV at a charge of +1. By these runs that charge is never stable.", "With the Fermi level less than 0.09 eV above the valence-band top its energy is below zero, so it would form until it had pushed the Fermi level back.", "The remaining notes are on the crystal's structure and ground state.", "Another structure of this formula, one from the Materials Project in space group I-4, lies 12 meV per atom below the crystal."], "on_the_method": {"known_error": "This sort of defect wasn't checked systematically, but donors' levels deeper than 0.1 eV were 0.4 eV from measured ones on average, and anion vacancies' 0.6 eV; formation energies were 0.5 eV off for Schottky and Frenkel pairs, nearly all in halides, and a like calculation of neutral oxygen vacancies was 0.8 eV off."}}, "run_times": {"this_property": ["Our DFT code, r²SCAN single point (8 atoms, 75 k-points): 7 s on 4 vCPUs (AMD EPYC).", "Our DFT code, HSE06 single point with band energies (8 atoms, 5×5×5 k-mesh, bands at 1 k-point): 75 s on 16 vCPUs (AMD EPYC).", "Our DFT code, r²SCAN single point with band energies (8 atoms, 147 k-points, bands at 4 k-points): 8 s on 4 vCPUs (AMD EPYC).", "Our DFT code, r²SCAN DFPT Γ-point phonons, permittivity and Born charges with their ground state (8 atoms, 245 k-points, further k-points of its own for the field's response): 2.5 min on 16 vCPUs (Intel Xeon).", "pydefect, finite-size charge corrections, 14 runs: 2 to 3 s each on 4 vCPUs (AMD EPYC), summing to 30 s.", "Its runs, timed or not, include those on the perfect crystal, and any on an element, but not those behind its hull of competing phases."]}}